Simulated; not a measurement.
{"material": "A free film of polar orthorhombic (Pca2₁) Hf0.5Zr0.5O2 with (101) faces, 8 layers of cations thick, at its crystal's own lattice, with 1 × (F⁻ added on the polarisation's positive face and O replaced by F on its negative one) in the cell", "series": ["A free film of a compound in the phase polar orthorhombic (Pca2₁) with (101) faces, 8 layers of cations thick, at its crystal's own lattice, with 1 × (F⁻ added on the polarisation's positive face and O replaced by F on its negative one) in the cell. What changes is the compound.", "A free film of polar orthorhombic (Pca2₁) Hf0.5Zr0.5O2 with (101) faces, 8 layers of cations thick, at its crystal's own lattice. What changes is what cancels the polarisation's bound charge.", "A free film of polar orthorhombic (Pca2₁) Hf0.5Zr0.5O2 with (101) faces, at its crystal's own lattice, with 1 × (F⁻ added on the polarisation's positive face and O replaced by F on its negative one) in the cell. What changes is the thickness.", "A free film of polar orthorhombic (Pca2₁) Hf0.5Zr0.5O2 with (101) faces, 8 layers of cations thick, at its crystal's own lattice, with n × (F⁻ added on the polarisation's positive face and O replaced by F on its negative one) in the cell. What changes is the number n."], "method": "Plane-wave PAW DFT in VASP 6.6.1, with static nuclei and a 600 eV cutoff, on a neutral periodic film of Zr8Hf8O31F2 with 14 Å of vacuum and a dipole correction. It was cut from the crystal's r²SCAN+rVV10 structure (indexed on a cell of 5.248, 5.039 and 5.061 Å at 90.0°, 90.2° and 90.0°), with a face of 5.039 × 7.304 Å at 90.0°. Hf and Zr fill alternate planes, which cross the film. Energies are on a 2×1 k-mesh that is shifted off Γ. Levels are on a 2×2 one with Γ, which can miss a band's edge, and so are HSE06's energies, as differences from r²SCAN+rVV10's. One-shot HSE06 is HSE06's energy and levels on r²SCAN+rVV10's orbitals, without self-consistency. There is no vibrational energy, substrate or electrode. The learned potential PET-MAD, with an electrostatic term of ours, relaxed 780 arrangements of a face on 1 cut of the crystal, with the inside held, and then 40 whole films. It also relaxed 1 start made from the forms that like films take at another thickness or strain, in a smaller cell or in a like compound, or from its own with Hf and Zr exchanged. With steps from PET-MAD, r²SCAN+rVV10 relaxed 3 structures, and this is the lowest that keeps the phase. The others ended +0.02 and +0.02 eV from it. No larger cell was searched, and no other phase unless this film or a like one fell into it. Every atom was free, with no symmetry. The other functionals' values are single points on that structure and on its crystal's. By our own marks, a film keeps its phase if at most a twentieth of its middle layers' bonds break, as few are new, and as vectors they lie within 0.35 Å of the crystal's on average. A bond that moves by over 1.2 Å counts as broken.", "known_errors": ["We have no measured energy for this sort of ending.", "The crystals' ionisation energies in HSE06, one-shot or self-consistent, against 9 from photoemission on oxides and GaN: 7% off on average (our mark is 10%), and 3 are too large in size; the changes between them are 71% off (mark 50%), and 24 of 27 go the right way. This missed our marks.", "A search with twice the effort, from another seed, found a lower form, by over 0.02 J/m², in 3 of 34 films with an ending or moved ions that keep their phase. The largest gain was 0.09 J/m², or 8% of their mean surface energy.", "The records give the forms so found, but a film with no such start may have missed as much.", "In PBEsol, Quantum ESPRESSO's energies for each area differ from VASP's by 1.1% on average, in 82 of our bare films.", "On average over the 306 of our bare Hf0.5Zr0.5O2 films that had both, one-shot HSE06 differs from self-consistent HSE06 by 0.2% in the energy for each area, +0.05 eV (+0.6%) in the ionisation energy and +0.13 eV (+2.4%) in the gap."], "doubts": ["Some of these results are doubtful; see the notes after them."], "thickness_at_the_crystal's_density_nm": 1.45, "r²SCAN+rVV10_phase": "Of the 81 bonds that its middle has as cut, it has broken 0, and it has made 0 new. As vectors they lie 0.13 Å from the crystal's. The coordination there is 6.7. So it keeps its phase.", "energies": {"about": "The film's energy over that of its crystal and the gases, for the area of its two faces, so it's their mean. The cell takes up 2 HF and gives off 1 H2O, as free molecules at 0 K.", "surface_energy_J_per_m2": {"r²SCAN+rVV10": 1.274, "r²SCAN": 1.041, "PBEsol": 0.998, "LDA": 1.203, "one-shot HSE06": 0.967, "HSE06": 0.964, "spread_as_percent_of_the_main_value": 24}, "the_compound's_usual_phase": "monoclinic (P2₁/c)", "the_film's_energy_over_that_phase's_crystal_and_the_gases_meV_per_cation": {"r²SCAN+rVV10": 404.5, "r²SCAN": 353.5, "PBEsol": 341.8, "LDA": 388.8, "one-shot HSE06": 343.8, "HSE06": 343.2}, "its_own_crystal's_part_of_that_meV_per_cation": {"r²SCAN+rVV10": 38.7, "r²SCAN": 54.6, "PBEsol": 55.2, "LDA": 43.3, "one-shot HSE06": 66.1, "HSE06": 66.5}, "energy_of_the_change_from_the_bare_film_eV": {"for": "each pair of charges", "r²SCAN+rVV10": -4.286, "r²SCAN": -4.182, "PBEsol": -3.831, "LDA": -3.916, "one-shot HSE06": -3.841, "HSE06": -3.822, "methods_agree_on_the_sign": "yes"}}, "r²SCAN+rVV10_stress": {"about": "The film's stress beyond its crystal's, as the mean of its two faces. It's positive where a face would shrink, and x is along the cell's first axis.", "surface_stress_N_per_m": {"xx": 0.37, "yy": 5.2, "xy": -0.39}}, "r²SCAN+rVV10_polarisation": {"the_crystal's_bound_charge_by_formal_charges": "0.87 e on each face of the cell (38 μC/cm²), positive on the bottom", "opposite_charge_of_the_moved_ions_e": 1, "cations'_mean_shift_against_the_anions_along_x_y_and_the_normal_A": {"in_the_crystal": [0.0, -0.211, -0.197], "in_the_film's_middle": [0.0, -0.229, -0.229]}, "about_that_shift": "The film's is the crystal's, plus the mean change in each middle cation's offset from the centre of the 8 anions that are its nearest in the unstrained crystal.", "that_shift_in_the_middle_along_the_crystal's_as_percent_of_it": 112}, "levels_eV": {"the_top's_vacuum_over_the_bottom's": {"r²SCAN+rVV10": 0.51, "r²SCAN": 0.51, "PBEsol": 0.5, "LDA": 0.49, "HSE06": 0.48}, "about_the_edges": "Against the vacuum beside each face. The film's own edges are its last filled and first empty levels, wherever in the film they lie. The crystal's edges are those of the bulk, placed by the mean potential at the middle layers' cations, so they leave out surface states and confinement.", "the_film's_own_edges": {"r²SCAN+rVV10": {"top": {"ionisation_energy": 7.44, "electron_affinity": 3.27}, "bottom": {"ionisation_energy": 6.93, "electron_affinity": 2.76}, "gap": 4.17}, "one-shot HSE06": {"top": {"ionisation_energy": 8.18, "electron_affinity": 2.83}, "bottom": {"ionisation_energy": 7.67, "electron_affinity": 2.32}, "gap": 5.35}, "HSE06": {"top": {"ionisation_energy": 8.11, "electron_affinity": 2.92}, "bottom": {"ionisation_energy": 7.63, "electron_affinity": 2.44}, "gap": 5.19}}, "the_crystal's_edges": {"r²SCAN+rVV10": {"top": {"ionisation_energy": 7.54, "electron_affinity": 3.04}, "bottom": {"ionisation_energy": 7.03, "electron_affinity": 2.53}, "gap": 4.5}, "one-shot HSE06": {"top": {"ionisation_energy": 8.29, "electron_affinity": 2.56}, "bottom": {"ionisation_energy": 7.77, "electron_affinity": 2.05}, "gap": 5.72}, "HSE06": {"top": {"ionisation_energy": 8.24, "electron_affinity": 2.61}, "bottom": {"ionisation_energy": 7.76, "electron_affinity": 2.13}, "gap": 5.63}}, "change_in_the_crystal's_ionisation_energy_from_the_bare_film_as_the_faces'_mean": {"r²SCAN+rVV10": 0.62, "one-shot HSE06": 0.62, "HSE06": 0.64, "methods_agree_on_the_sign": "yes"}}, "r²SCAN+rVV10_structure": {"about": "Coordinations are Hoppe's effective ones, with their weighted bond lengths. An anion's charge is Bader's, with its hydrogens'. A face's anions are those down to 1.2 Å under its outer layer of cations.", "space_group_within_0.05_A": "P1", "its_cut_leaves_two_like_faces": false, "the_crystal": {"coordination": 6.8, "bond_A": 2.139, "bader_charge_e": 2.67, "anions": ["4 O on 3 cations at 2.11 Å, -1.33 e", "4 O on 4 cations at 2.18 Å, -1.34 e"]}, "layers_of_cations_from_the_top": {"coordination": [5.1, 6.6, 6.8, 6.7, 6.7, 6.8, 6.6, 5.1], "bond_A": [2.055, 2.137, 2.138, 2.138, 2.141, 2.152, 2.161, 2.065], "bader_charge_e": [2.63, 2.67, 2.67, 2.67, 2.67, 2.67, 2.66, 2.62]}, "spacings_between_them_A": [1.653, 1.913, 1.784, 1.826, 1.823, 1.831, 1.666], "their_changes_from_the_crystal's_percent": [-9.1, 5.2, -1.9, 0.4, 0.3, 0.7, -8.4], "each_face's_anions_and_any_foreign_ones_inside": {"top": ["1 F on 1 cation at 1.91 Å, -0.71 e", "4 O on 3 cations at 2.12 Å, -1.31 e"], "bottom": ["1 F on 2 cations at 2.25 Å, -0.77 e", "1 O on 2 cations at 2.02 Å, -1.26 e", "3 O on 3 cations at 2.16 Å, -1.32 e"]}, "cell_A": [[5.039, 0.0, 0.0], [0.0, 7.304, 0.0], [0.0, 0.0, 29.5]], "fractional_positions": {"F": "0.8118 0.2264 0.7619; 0.8929 0.1403 0.2518", "O": "0.4858 0.5011 0.7024; 0.5561 0.0050 0.6952; 0.9734 0.5360 0.6944; 0.0646 0.2119 0.6657; 0.9416 0.8332 0.6376; 0.4432 0.7309 0.6370; 0.5233 0.2654 0.6343; 0.9293 0.4867 0.6006; 0.5495 0.9898 0.5781; 0.0770 0.1098 0.5752; 0.4631 0.5103 0.5717; 0.0678 0.7513 0.5413; 0.4571 0.2455 0.5148; 0.5372 0.7677 0.5116; 0.9225 0.3720 0.5115; 0.9209 0.0134 0.4824; 0.5420 0.5035 0.4530; 0.0817 0.6419 0.4516; 0.4542 0.0257 0.4491; 0.0854 0.2716 0.4217; 0.9102 0.9151 0.3923; 0.4582 0.7714 0.3919; 0.5477 0.2796 0.3843; 0.9123 0.5426 0.3657; 0.0795 0.1967 0.3312; 0.4436 0.5557 0.3283; 0.5492 0.0250 0.3220; 0.0986 0.8386 0.3102; 0.8629 0.5414 0.2775; 0.4097 0.3144 0.2640; 0.3611 0.8197 0.2381", "Hf": "0.7339 0.2785 0.6997; 0.2414 0.4729 0.6435; 0.7330 0.7283 0.5774; 0.2646 0.9900 0.5168; 0.7326 0.2451 0.4539; 0.2696 0.5048 0.3953; 0.7500 0.7661 0.3373; 0.2537 0.0516 0.2722", "Zr": "0.7014 0.7404 0.6891; 0.2785 0.0104 0.6332; 0.7305 0.2645 0.5697; 0.2646 0.5198 0.5093; 0.7318 0.7826 0.4485; 0.2676 0.0446 0.3834; 0.7211 0.3162 0.3173; 0.2444 0.5920 0.2695"}}, "notes_on_the_results": {"doubts": ["The bare film that its change counts from is only metastable, 0.21 J/m² over one that has left the phase, in r²SCAN+rVV10."]}, "run_times": ["a crystal's r²SCAN+rVV10 relaxation in VASP, with steps from PET-MAD, 5 runs (12 to 24 atoms): 246 to 776 s each on 16 vCPUs (AMD EPYC, Intel Xeon).", "a search of the faces with the learned potential PET-MAD, 5 runs (48 to 49 atoms): 191 to 386 s each on 16 vCPUs (AMD EPYC).", "a film's r²SCAN+rVV10 relaxation in VASP, with steps from PET-MAD, 8 runs (48 to 49 atoms): 386 to 1,364 s each on 16 vCPUs (AMD EPYC, Intel Xeon).", "relaxations with the learned potential PET-MAD, 6 runs (48 to 49 atoms): 32 to 87 s each on 8 vCPUs (AMD EPYC, Intel Xeon).", "a film's single points in VASP, in r²SCAN+rVV10, r²SCAN, PBEsol and the LDA, with Bader's charges by critic2, 2 runs (48 to 49 atoms): 576 to 1,227 s each on 16 vCPUs (AMD EPYC, Intel Xeon).", "a film's one-shot HSE06 single point in VASP, after one in r²SCAN+rVV10, 2 runs (48 to 49 atoms): 612 to 890 s each on 16 vCPUs (AMD EPYC, Intel Xeon).", "a film's HSE06 single point in VASP, after one in r²SCAN+rVV10, 2 runs (48 to 49 atoms): 5,408 to 9,129 s each on 32 vCPUs (Intel Xeon).", "a crystal's single points in VASP, in r²SCAN+rVV10, r²SCAN, PBEsol and the LDA, with Bader's charges by critic2 (12 atoms): 143 s on 8 vCPUs (Intel Xeon).", "a crystal's one-shot HSE06 single point in VASP, after one in r²SCAN+rVV10, 3 runs (12 atoms): 174 to 288 s each on 8 vCPUs (AMD EPYC).", "a crystal's HSE06 single point in VASP, after one in r²SCAN+rVV10, 3 runs (12 atoms): 929 to 1,161 s each on 32 vCPUs (AMD EPYC).", "a crystal's single points in VASP, in r²SCAN+rVV10, r²SCAN, PBEsol and the LDA, with Bader's charges by critic2, 2 runs (12 atoms): 169 to 322 s each on 16 vCPUs (AMD EPYC).", "a molecule's r²SCAN+rVV10 relaxation in VASP, and its single points in the other functionals, 2 runs (2 to 3 atoms): 457 to 496 s each on 16 vCPUs (AMD EPYC)."]}